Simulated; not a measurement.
{"formula": "Y2GaSbO7", "space_group": "Imma", "property": "electronic permittivity and Born charges", "method": {"name": "HSE06 perturbation theory, with the ions held, on the structure from r²SCAN", "program": "dft", "known_error": "In our tests of HSE06 on 19 crystals without moments, the electronic permittivity was typically 2% from the measured one, and at worst 35% too low."}, "notes": ["The indices and the reflectance, at normal incidence, hold well below the gap and above the vibrations, and the polarisability is by Clausius and Mossotti's relation. A single permittivity is a mean over directions, and the single index and the reflectance follow from the mean electronic permittivity. The principal indices are listed lowest first, and the birefringence is their spread.", "Tensors have x along a and y in the plane of a and b, and a Born tensor is that of the atom at its site's listed position, with a row for each direction of the field. An element's sites are numbered in the structure's order.", "The structure's stability wasn't tested in HSE06.", "The values leave out spin–orbit coupling.", "The remaining notes are on the crystal's structure and ground state.", "The gap in r²SCAN is typically 20 to 30% too narrow, by our tests."], "values": {"electronic_permittivity": 3.86, "refractive_index": 1.96, "principal_refractive_indices": [1.951, 1.96, 1.98], "birefringence": 0.028, "reflectance_below_the_gap": 0.106, "electronic_polarisability_Å3_per_formula_unit": 15.4, "electronic_permittivity_tensor": [[3.92, 0, 0], [0, 3.81, 0], [0, 0, 3.84]], "born_charges_e": [{"site": "Y1", "mean": 3.83, "tensor": [[3.89, 0, 0], [0, 3.92, 0.06], [0, 0.1, 3.67]]}, {"site": "Y2", "mean": 3.88, "tensor": [[3.95, 0, 0.1], [0, 3.68, 0], [0.11, 0, 4.01]]}, {"site": "Ga", "mean": 3.45, "tensor": [[3.23, 0, -0.02], [0, 3.6, 0], [-0.35, 0, 3.51]]}, {"site": "Sb", "mean": 4.74, "tensor": [[4.85, 0, 0], [0, 4.75, -0.63], [0, -0.2, 4.62]]}, {"site": "O1", "mean": -2.59, "tensor": [[-2.71, 0, 0], [0, -2.47, 0], [0, 0, -2.58]]}, {"site": "O2", "mean": -2.28, "tensor": [[-1.8, 0, 0], [0, -2.97, 0], [0, 0, -2.06]]}, {"site": "O3", "mean": -2.26, "tensor": [[-2.46, 0, 0], [0, -2.11, 0], [0, 0, -2.2]]}, {"site": "O4", "mean": -2.19, "tensor": [[-2.24, -0.02, -0.28], [-0.08, -2.1, -0.16], [-0.26, -0.19, -2.24]]}]}, "structure": {"cell": {"a": 7.149, "b": 7.274, "c": 10.174}, "sites": [["Y", "4a", 0, 0, 0], ["Y", "4c", 0.25, 0.25, 0.25], ["Ga", "4d", 0.25, 0.25, 0.75], ["Sb", "4b", 0, 0, 0.5], ["O", "4e", 0, 0.25, 0.1263], ["O", "4e", 0, 0.25, 0.4194], ["O", "4e", 0, 0.25, 0.8331], ["O", "16j", 0.2046, 0.0391, 0.6257]], "relaxed_in": "r²SCAN", "starting_structure": "a guess, made by putting other elements into another crystal's structure, and relaxing or resizing it with learned potentials"}, "ground_state": {"method": "r²SCAN", "program": "dft", "energy_above_hull_meV_per_atom": 2, "magnetic_order": "none"}, "run_times": {"this_property": ["HSE06 single point (22 atoms, 2×2×2 k-mesh): 10 s on 16 vCPUs (AMD EPYC).", "HSE06 DFPT permittivity and Born charges with their ground state (22 atoms, 2×2×2 k-mesh, further k-points of its own for the field's response): 59 s on 16 vCPUs (AMD EPYC).", "Together these used 18 vCPU-minutes."]}}